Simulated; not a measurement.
{"formula": "HfC", "space_group": "Fm-3m", "property": "lattice thermal conductivity", "of": {"temperature_K": 300}, "method": {"name": "the phonons' Boltzmann equation with three-phonon, four-phonon and isotope scattering but none by electrons, and wave-like tunnelling between branches, on forces from r²SCAN", "program": "The DFT code, phono3py 4.13 and FourPhonon 1.3, with our own scripts for the force constants", "known_error": "In our test on six metals, against the lattice's part in published calculations that have the electrons' scattering, three came within 15% and three were about 2 to 4 times too high, and four carbides and nitrides that we checked for their high values were 4 to 9 times too high."}, "notes": ["The conductivity is a mean over directions, for the perfect lattice as it is at 0 K, whether or not that survives to this temperature.", "The force constants were fitted to the forces in 72 randomly displaced supercells, without the long-range forces of Born charges, which need a gap.", "In r²SCAN the crystal has no gap, or one of under 0.1 eV. Heat that electrons carry, which is most of a good metal's, is left out, and so is their scattering of phonons. In our test, InAs, InSb and black phosphorus, whose calculated gaps are under 0.1 eV, came within 13% of their measured conductivities. Cu, TiC and θ-TaN came within 15% of the lattice's part in published calculations that have that scattering, but W was 4 times as high. Al was about 2 to 3.5 times as high as published even without it.", "The strongest bonds set the cubic forces' share, which says little of a loosely held atom.", "The carriers' medians are weighted by the heat that each mode carries, and that of the free path needn't be the product of the other two. These medians follow whichever modes still carry the heat, so more scattering can raise them.", "Branches are counted from the lowest at each wavevector.", "The phonons' mesh has 9,261 wavevectors, and a listed mode's share of the heat is that of all its equivalent wavevectors together. The modes nearest Γ also stand for the longer waves that the mesh misses, so their shares, and those of the lowest frequencies, depend on the mesh.", "The grains' walls are taken to scatter every phonon.", "The heat capacity and the diffusivity too are the vibrations' alone.", "The supercells' electrons are smeared by 0.2 eV, which weakens any anomaly that comes from the Fermi surface.", "Wavevectors q are in the reciprocal axes of the conventional cell.", "The values leave out spin–orbit coupling."], "values": {"conductivity_W_per_m_K": 72, "isotopically_pure_conductivity_W_per_m_K": 84, "conductivity_in_100_nm_grains_W_per_m_K": 35, "lattice_thermal_diffusivity_mm2_per_s": 29, "isochoric_heat_capacity_MJ_per_m3_K": 2.51, "heat_carriers": {"median_free_path_nm": 110, "median_speed_km_per_s": 2.3, "median_lifetime_ps": 40, "percent_of_heat_capacity_that_carries_half_the_heat": 9.9}, "frequency_below_which_heat_is_carried_cm-1": {"50%": 139, "90%": 189}, "percent_of_heat_by_frequency_cm-1": {"0 to 50": 9, "50 to 75": 6, "75 to 100": 8, "100 to 125": 15, "125 to 150": 20, "150 to 175": 25, "175 to 200": 10, "200 to 225": 3, "over 225": 4}, "percent_of_heat_by_branch": {"1": 19, "2": 47, "3": 30, "4": 1, "5": 2, "6": 1}, "modes_that_carry_the_most_heat": [{"branch": 3, "at": "q = (1/21, 1/21, 1/21)", "equivalent_wavevectors": 8, "frequency_cm-1": 36, "speed_km_per_s": 5.9, "lifetime_ps": 230, "percent_of_heat": 2.9}, {"branch": 2, "at": "q = (2/21, 0, 0)", "equivalent_wavevectors": 6, "frequency_cm-1": 26, "speed_km_per_s": 3.7, "lifetime_ps": 270, "percent_of_heat": 0.9}, {"branch": 1, "at": "q = (2/21, 0, 0)", "equivalent_wavevectors": 6, "frequency_cm-1": 26, "speed_km_per_s": 3.7, "lifetime_ps": 270, "percent_of_heat": 0.9}, {"branch": 3, "at": "q = (4/21, 4/21, 2/21)", "equivalent_wavevectors": 24, "frequency_cm-1": 116, "speed_km_per_s": 5.0, "lifetime_ps": 50, "percent_of_heat": 0.9}, {"branch": 3, "at": "q = (2/7, 4/21, 2/21)", "equivalent_wavevectors": 48, "frequency_cm-1": 139, "speed_km_per_s": 4.5, "lifetime_ps": 26, "percent_of_heat": 0.8}, {"branch": 3, "at": "q = (5/21, 1/7, 1/21)", "equivalent_wavevectors": 48, "frequency_cm-1": 113, "speed_km_per_s": 4.8, "lifetime_ps": 21, "percent_of_heat": 0.8}, {"branch": 1, "at": "q = (2/21, 2/21, 0)", "equivalent_wavevectors": 12, "frequency_cm-1": 36, "speed_km_per_s": 3.6, "lifetime_ps": 130, "percent_of_heat": 0.8}, {"branch": 3, "at": "q = (5/21, 1/7, 1/7)", "equivalent_wavevectors": 24, "frequency_cm-1": 125, "speed_km_per_s": 4.9, "lifetime_ps": 44, "percent_of_heat": 0.7}], "heat_capacity_weighted_anharmonic_linewidth_percent_of_frequency": 0.57, "cubic_forces_at_classical_thermal_displacements_percent_of_harmonic": 9, "four_phonon_percent_of_heat_carrying_phonons_scattering": 8, "tunnelling_percent_of_conductivity": 0}, "measured": ["Measured: thermal conductivity 22.2 W/(m K) (293 K).", "Measured: thermal conductivity 22.15 W/(m K) (rock salt)."], "structure": {"cell": {"a": 4.641}, "sites": [["Hf", "4a", 0, 0, 0], ["C", "4b", 0.5, 0.5, 0.5]], "relaxed_in": "r²SCAN", "starting_structure": "a calculated one from the Materials Project"}, "ground_state": {"method": "r²SCAN", "program": "dft", "energy_above_hull_meV_per_atom": 0, "magnetic_order": "none"}, "notes_on_the_results": {"notes": ["The conductivity would be 11% higher without four-phonon scattering, and 12% lower in the relaxation-time approximation.", "Our own correction for the longest sound waves, which phono3py's mesh samples poorly, gives 3% of the conductivity.", "A separate calculation of its harmonic spectrum, by frozen waves, found no imaginary mode at its own wavevectors."]}, "run_times": {"this_property": ["Drawing of randomly displaced supercells: 1 s on 4 vCPUs (Intel Xeon).", "r²SCAN single point, 70 runs: from 8 s (18 atoms, 90 k-points) to 64 s (30 atoms, 50 k-points) on 16 vCPUs, summing to 28 min.", "r²SCAN single point, 6 runs (18 atoms): from 20 s (72 k-points) to 48 s (75 k-points) on 4 vCPUs, summing to 3.7 min.", "phono3py and FourPhonon, phonon Boltzmann transport with three-phonon scattering and randomly sampled four-phonon processes, after a fit of force constants to given forces (2 atoms, 9,261 three-phonon q-points): 1.9 min on 16 vCPUs (AMD EPYC).", "Together these used 8.1 vCPU-hours."]}}